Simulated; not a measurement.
{"formula": "Y3Sc2", "space_group": "R-3m", "property": "orbital make-up of the electronic states", "method": {"name": "r²SCAN, with Löwdin's projections of the states", "program": "our DFT code", "known_error": "In our tests on 61 crystals, our DFT code and VASP agreed within 0.05 eV on a centre and 1 point on a share nine times in ten, but another choice of orbitals often changes a share by 10 to 60% of itself, and typically moves a centre by 0.1 eV, or by 0.3 for an early metal's d and 0.7 for a metal's p."}, "notes": ["Our DFT code projects the states on free atoms' orbitals, made orthogonal by Löwdin's method, and our own script averages over energy, so counts and shares are approximate.", "A shell's centre is the mean energy of the middle 80% of its filled states, over all its element's atoms, and its marks are the means around their 10% and 90% points. Its count includes its share of the bonds, so a formally empty shell has one too.", "Energies are from the Fermi level, and states are counted down to −17 eV. A shell may have gaps between its marks, so its centre is a mean and needn't be a level. Weight in a distant band can pull a mark far out, and the centre too.", "Densities of states are of both spins, and are converged to about 5%, except beside narrow peaks and in dips. Those at the Fermi level are averaged over about 0.1 eV, so beside a steep edge they take in its tail.", "The rest of the states lies in shells that aren't named, such as most elements' outer s, or in no orbital, as between the atoms. Most metals' empty p shells aren't projected on, so their neighbours' counts and shares take in part of that weight.", "The d shells of Y and Sc are wide enough to take in part of the neighbours' states, so their weight in the filled states and at the Fermi level can be too high.", "The remaining notes are on the crystal's structure and ground state.", "A non-collinear magnetic order, of which none was calculated, may be lower.", "r²SCAN can give a metal moments that are too large, or that the real one lacks, and can choose the wrong order."], "caution": "The crystal's structure or ground state is in some doubt; see the notes after the results.", "structure": {"cell": {"a": 3.502, "c": 42.703}, "sites": [["Y", "3a", 0, 0, 0], ["Y", "6c", 0, 0, 0.2021], ["Sc", "6c", 0, 0, 0.3991]], "relaxed_in": "r²SCAN", "starting_structure": "a calculated one from the Alexandria database"}, "values": {"filled_shells": {"Y 4d": {"electrons_per_atom": 2.2, "centre_eV": -1.02, "lower_mark_eV": -2.1, "upper_mark_eV": -0.2}, "Sc 3d": {"electrons_per_atom": 1.7, "centre_eV": -0.83, "lower_mark_eV": -1.9, "upper_mark_eV": -0.2}}, "states_at_the_fermi_level_per_eV_per_atom": 1.12, "mean_states_per_eV_per_atom_in_ranges_from_the_fermi_level": {"−1.5 to 0 eV": 1.18, "−0.3 to 0 eV": 1.1, "0 to 0.3 eV": 1.11, "0 to 1.5 eV": 1.6}, "shares_at_the_fermi_level_percent": {"Y 4d": 49, "Sc 3d": 35, "the rest": 15}, "states_at_the_fermi_level_per_eV_per_atom_of_its_element": {"Y 4d": 0.93, "Sc 3d": 0.99}}, "ground_state": {"method": "r²SCAN", "program": "our DFT code", "energy_above_hull_meV_per_atom": 88, "magnetic_order": "antiferromagnetic"}, "notes_on_the_results": {"notes": ["Within 1.5 eV of the Fermi level the density of states, per eV and atom and averaged over about 0.1 eV, is highest (2.38) at +1.25 eV. Within 1.5 eV of the Fermi level it is lowest (0.85) at −1.20 eV.", "The remaining notes are on the crystal's structure and ground state.", "Another structure of this formula, one from Alexandria in space group C2/c, lies 49 meV per atom below the crystal."]}, "run_times": {"this_property": ["Our DFT code, r²SCAN single point with density of states (10 atoms, 12×12×12 k-mesh, 22×22×22 k-mesh for the density of states, spin-polarised): 6.0 min on 16 vCPUs (AMD EPYC)."]}}